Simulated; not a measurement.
{"formula": "Hf6FeGe2", "space_group": "P-62m", "property": "plasma frequency and Fermi velocity", "method": {"name": "r²SCAN", "program": "The DFT code and BoltzTraP2 26.3.1", "known_error": "In our tests on 28 metals, its plasma frequencies missed the measured ones by 13% in the median and were mostly too high, most of all in the magnets Fe and FeSn, at 1.7 and 2.6 times the measured."}, "notes": ["BoltzTraP2 interpolated the bands from 120 irreducible k-points. The sums over the Fermi surface are at 300 K, without spin–orbit coupling. The plasma frequency is Drude's, unscreened. All electrons are taken to have one mean free path λ, which isn't calculated. Correlations that make electrons heavier are left out.", "These are the figures of the magnetic order that is given, and can change much with that order.", "The remaining notes are on the crystal's structure and ground state.", "r²SCAN puts the magnetic metals Cr, Fe and Co too low in energy beside many of their compounds, so one that has been made can seem unstable, most of all where that element is among its competing phases.", "r²SCAN can give a metal moments that are too large, or that the real one lacks, and can choose the wrong order."], "values": {"plasma_frequency_eV": 3.07, "rms_fermi_velocity_1e5_m_per_s": 2.88, "resistivity_times_mean_free_path_1e-16_ohm_m2": 16.9, "lowest_plasma_frequency_eV": 2.17, "highest_plasma_frequency_eV": 4.34, "resistivity_times_mean_free_path_along_best_axis_1e-16_ohm_m2": 8.91, "resistivity_times_mean_free_path_along_worst_axis_1e-16_ohm_m2": 30.4, "spin_polarisation_of_current_percent": 24}, "structure": {"cell": {"a": 7.398, "c": 3.627}, "sites": [["Hf", "3f", 0.4061, 0, 0], ["Hf", "3g", 0.7519, 0, 0.5], ["Fe", "1a", 0, 0, 0], ["Ge", "2d", "1/3", "2/3", 0.5]], "relaxed_in": "r²SCAN", "starting_structure": "a calculated one from the Alexandria database"}, "ground_state": {"method": "r²SCAN", "program": "dft", "energy_above_hull_meV_per_atom": 66, "magnetic_order": "ferromagnetic"}, "notes_on_the_results": {"notes": ["The plasma frequency is 2.17 eV in the ab plane and 4.34 along c, with a root mean square of 3.07.", "The resistivity times λ is 30.4 × 10⁻¹⁶ Ω m² in the ab plane and 8.91 along c, with a harmonic mean of 16.9.", "The mean plasma frequency is 2.42 eV for the majority spin and 1.89 eV for the minority spin, which add in squares. In these sums the two spins have 0.30 and 0.53 states per eV and atom, with root-mean-square velocities of 3.77 and 2.22 × 10⁵ m/s. With one relaxation time, the current's spin polarisation is 24%, in favour of the majority spin."]}, "run_times": {"this_property": ["r²SCAN single point with band energies, 3 runs (9 atoms, 672 k-points, spin-polarised): from 28 s (bands at 56 k-points) to 2.0 min (bands at 320 k-points) on 16 vCPUs, summing to 3.0 min.", "BoltzTraP2, band interpolation and Boltzmann transport, 2 runs (9 atoms, 15 bands): 6 s (56 irreducible k-points) and 6 s (120 irreducible k-points) on 4 vCPUs (Intel Xeon).", "Together these used 49 vCPU-minutes."]}}